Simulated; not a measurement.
{"formula": "ZnAl2S4", "space_group": "I-4", "property": "band gap", "method": {"name": "HSE06, without phonons or spin–orbit coupling, but for the values that name the coupling", "program": "dft"}, "notes": ["Coordinates of k are in the reciprocal axes of the conventional cell."], "values": {"band_gap_eV": 4.29, "gap_type": "indirect", "valence_top_at": "zone-boundary point k = (0.5, 0.5, 0)", "conduction_bottom_at": "Γ", "least_direct_gap_eV": 4.33, "least_direct_gap_at": "Γ", "band_gap_with_spin_orbit_eV": 4.29}, "measured": ["Measured on ZnAl2S4 (layered hexagonal): band gap 4.36 eV.", "Measured on Al2ZnS4 (Fd-3m): band gap 3.5 eV (single crystal, 300 K, optical absorption edge)."], "structure": {"cell": {"a": 5.314, "c": 10.348}, "sites": [["Zn", "2a", 0, 0, 0], ["Al", "2b", 0, 0, 0.5], ["Al", "2c", 0, 0.5, 0.25], ["S", "8g", 0.2434, 0.2433, 0.6291]], "relaxed_in": "r²SCAN", "starting_structure": "a calculated one from the Open Quantum Materials Database"}, "ground_state": {"method": "r²SCAN", "program": "dft", "energy_above_hull_meV_per_atom": 0, "band_gap_eV": 3.67, "magnetic_order": "none"}, "notes_on_the_results": {"notes": ["Spin–orbit coupling doesn't change the gap in r²SCAN on this structure, and so is taken not to change HSE06's."], "on_the_method": {"known_error": "In our tests on crystals other than halides to which it gave 4 to 6 eV, HSE06 missed 14 measured band gaps by 0.4 eV on average, nearly always too narrow, and 28 edges of absorption by as much, either way."}}, "run_times": {"this_property": ["HSE06 single point with band energies (7 atoms, 32 k-points, bands at 4 k-points): 10 s on 16 vCPUs (AMD EPYC).", "r²SCAN+SOC single point with band energies (7 atoms, 75 k-points, with a search for the band edges over many further k-points): 16 s on 16 vCPUs (AMD EPYC).", "Together these used 6.9 vCPU-minutes.", "Of these, the runs added for a study of the band edges with spin–orbit coupling (methods run: r²SCAN+SOC) used 4.3 vCPU-minutes.", "A calculation may also rest on runs that weren't added for it."]}}